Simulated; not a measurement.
{"formula": "MgGaVO4", "space_group": "Imma", "property": "surface energy and band edges", "of": {"face": "(0 0 1)", "terminations": ["2 O, with 2 Mg at 0.10 Å beneath it as cut", "Ga, with V2O4 at 1.09 Å beneath it as cut"]}, "method": {"name": "r²SCAN+U (U = 1 eV on V) on a slab, with HSE06 for the band edges that are marked so", "program": "dft", "known_error": "Magnets with a gap are untested, and on ten faces of other crystals ionisation energies were on average 0.8 eV too low in r²SCAN and 0.4 eV off in HSE06, and up to 1.7 and 1.1 too low. No slab in those tests had a U."}, "notes": ["The slab was started in the crystal's magnetic order, and no other was tried at the face.", "The band edges are the crystal's own, and leave out the face's states in the gap, which either side may hold.", "The moments are sizes, for each element's outermost atoms, however deep those lie. Each is within a sphere whose radius is about 0.4 of its atom's shortest bond, so a change in that bond at the face changes the value by that alone.", "The cut breaks 5.8 Ga–O (1.86 Å), 5.8 Mg–O (2.06 Å) and 5.8 V–O (1.98 Å) bonds per nm², for the two new faces together.", "The slab's two sides differ, so its energy and stress are their means, and any pair of numbers is in the order of the terminations.", "The slab is bare and stoichiometric. A learned potential (PET-OMat) chose its cut and starting positions, from which r²SCAN+U relaxed it, with its middle held. A reconstruction may have been missed.", "The remaining notes are on the crystal's structure and ground state.", "In our tests on oxides, the gap in r²SCAN with a U missed measured ones by 0.5 eV on average, and was about as often too wide as too narrow.", "r²SCAN+U can choose the wrong magnetic order, or give one to a crystal that really has none."], "caution": "Some of these results are doubtful; see the notes after them.", "structure": {"cell": {"a": 5.899, "b": 5.883, "c": 8.304}, "sites": [["Mg", "4c", 0.25, 0.25, 0.25], ["Ga", "4e", 0, 0.25, 0.6313], ["V", "4a", 0, 0, 0], ["O", "8h", 0, 0.0076, 0.238], ["O", "8i", 0.2418, 0.25, 0.0015]], "relaxed_in": "r²SCAN+U (U = 1 eV on V)", "starting_structure": "a calculated one from the Alexandria database", "slab": {"atoms": 140, "thickness_A": 20.8, "surface_cell": {"a": 5.88, "b": 11.8, "gamma": 90.0}}}, "values": {"mean_surface_energy_J_per_m2": 1.58, "ionisation_energy_eV": [4.89, 4.82], "electron_affinity_eV": [3.45, 3.37], "ionisation_energy_hse06_eV": [5.82, 5.64], "electron_affinity_hse06_eV": [2.79, 2.61], "empty_surface_states_below_conduction_bottom_eV": 0.33, "mean_tensile_surface_stress_averaged_over_directions_N_per_m": 0.6, "outer_atoms_move_out_from_slab_middle_A": [{"O": -0.1}, {"Ga": 0.22}], "moment_within_spheres_of_topmost_atoms_μB": [{"V": 0.72}, {"V": 1.51}], "their_moment_within_spheres_in_the_crystal_μB": [{"V": 1.5}, {"V": 1.5}]}, "ground_state": {"method": "r²SCAN+U", "program": "dft", "energy_above_hull_meV_per_atom": 0, "magnetic_order": "antiferromagnetic"}, "notes_on_the_results": {"notes": ["Those differ slightly, which adds to the error of any difference between the runs, and can by itself fail a check.", "In HSE06 the crystal and the slab may have their open shells in different states, so its band edges are less sure.", "In the slab's middle, the orbitals that have a U started from the crystal's own filling. Near its faces they went on from a thinner slab's, which had started from that too. The free atoms were slightly shaken. Some or all of the outer V ions ended in another filling than the crystal's. The outer ions' other fillings weren't searched, and one may lie lower.", "Another cut of this face, which the learned potential puts about as low or lower, wasn't calculated to the end or failed a check."]}, "run_times": {"this_property": ["The learned potential PET-OMat, first guess at the structure, which DFT may not use (28 atoms): 12 s on 4 vCPUs (AMD EPYC).", "The learned potential PET-OMat, screening and relaxations of candidate slabs, 4 runs: from 69 s (at most 96 atoms, 1 face) to 4.8 min (at most 200 atoms, 5 faces) on 16 vCPUs (Intel Xeon), summing to 12 min.", "r²SCAN+U single point, 2 runs (140 atoms, spin-polarised, cell with vacuum): 30 min (8 k-points) and 2.0 h (50 k-points) on 32 vCPUs.", "r²SCAN+U single point (84 atoms, 16 k-points, spin-polarised, cell with vacuum): 22 min on 16 vCPUs (Intel Xeon).", "r²SCAN+U single point, 26 runs (spin-polarised): from 7 s (28 atoms, 48 k-points) to 63 min (84 atoms, 100 k-points, cell with vacuum) on 16 vCPUs, summing to 3.3 h.", "r²SCAN+U single point, 2 runs (140 atoms, 50 k-points, spin-polarised, cell with vacuum): 27 to 45 min each on 32 vCPUs.", "r²SCAN+U relaxation in a fixed cell, 13 runs (spin-polarised): from 68 s (28 atoms, 48 k-points, 5 steps) to 23 min (140 atoms, 8 k-points, cell with vacuum, 9 steps) on 16 vCPUs, summing to 1.8 h.", "r²SCAN+U single point with band energies, 4 runs (spin-polarised, cell with vacuum): from 13 min (84 atoms, 25 k-points, bands at 38 k-points) to 26 min (140 atoms, 15 k-points, bands at 22 k-points) on 16 vCPUs (Intel Xeon), summing to 73 min.", "r²SCAN+U single point with band energies (28 atoms, 24 k-points, bands at 1 k-point, spin-polarised): 33 s on 4 vCPUs (Intel Xeon).", "HSE06 single point with band energies (28 atoms, 24 k-points, bands at 2 k-points, spin-polarised): 43 s on 16 vCPUs (AMD EPYC).", "HSE06 single point, 3 runs (84 atoms, 6 k-points, spin-polarised, cell with vacuum): 2.2 to 3.0 h each on 32 vCPUs (Intel Xeon), summing to 7.9 h.", "HSE06 single point (56 atoms, 9 k-points, spin-polarised, cell with vacuum): 40 min on 16 vCPUs (AMD EPYC).", "Together these used 492 vCPU-hours.", "These runs were for 6 cuts of its faces together."]}}